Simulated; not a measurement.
{"formula": "LiSO3F", "space_group": "C2/m", "property": "orbital make-up of the electronic states", "method": {"name": "r²SCAN+rVV10, with Löwdin's projections of the states", "program": "our DFT code", "known_error": "In our tests on 61 crystals, our DFT code and VASP agreed within 0.05 eV on a centre and 1 point on a share nine times in ten, but another choice of orbitals often changes a share by 10 to 60% of itself, and typically moves a centre by 0.1 eV, or by 0.3 for an early metal's d and 0.7 for a metal's p."}, "notes": ["Our DFT code projects the states on free atoms' orbitals, made orthogonal by Löwdin's method, and our own script averages over energy, so counts and shares are approximate.", "A shell's centre is the mean energy of the middle 80% of its filled states, over all its element's atoms, and its marks are the means around their 10% and 90% points. Its count includes its share of the bonds, so a formally empty shell has one too.", "What a shell has below the lowest energy that is counted, as in the 2s bands of N, O and F, is left out, so its count can be short.", "Energies are from the valence-band top, and states are counted down to −12 eV. A shell may have gaps between its marks, so its centre is a mean and needn't be a level. Weight in a distant band can pull a mark far out, and the centre too.", "The shares of the highest filled and the lowest empty state are means over any states that are degenerate with them. Those within 0.3 eV can differ, since a flatter band nearby can outweigh that state.", "The remaining notes are on the crystal's structure and ground state.", "The gap in r²SCAN+rVV10 is typically 20 to 30% too narrow, by our tests."], "caution": "Some of these results are doubtful; see the notes after them.", "values": {"filled_shells": {"S 3p": {"electrons_per_atom": 1.3, "centre_eV": -5.94, "lower_mark_eV": -8.3, "upper_mark_eV": -2.7}, "O 2p": {"electrons_per_atom": 4.9, "centre_eV": -2.6, "lower_mark_eV": -6.4, "upper_mark_eV": -0.4}, "F 2p": {"electrons_per_atom": 5.4, "centre_eV": -4.68, "lower_mark_eV": -8.6, "upper_mark_eV": -2.1}}, "shares_within_0.3_eV_of_the_valence_band_top_percent": {"O 2p": 98, "F 2p": 1, "the rest": 1}, "shares_within_0.3_eV_of_the_conduction_band_bottom_percent": {"O 2p": 7, "F 2p": 3, "the rest": 90}, "shares_of_the_highest_filled_state_percent": {"O 2p": 98, "F 2p": 1, "the rest": 1}, "shares_of_the_lowest_empty_state_percent": {"O 2p": 5, "F 2p": 2, "the rest": 92}}, "structure": {"cell": {"a": 8.436, "b": 7.458, "c": 4.649, "beta": 92.42}, "sites": [["Li", "4g", 0, 0.1929, 0], ["S", "4i", 0.2915, 0, 0.2948], ["O", "4i", 0.1248, 0, 0.1994], ["O", "8j", 0.1267, 0.3361, 0.7642], ["F", "4i", 0.2839, 0, 0.6321]], "relaxed_in": "r²SCAN+rVV10", "starting_structure": "a measured one from the Crystallography Open Database"}, "ground_state": {"method": "r²SCAN+rVV10", "program": "our DFT code", "energy_above_hull_meV_per_atom": 0, "magnetic_order": "none"}, "notes_on_the_results": {"notes": ["The rest of the states lies in shells that aren't named, such as most elements' outer s, or in no orbital, as between the atoms. At the conduction-band bottom it is so large that the named shells are a poor description. Most metals' empty p shells aren't projected on, so their neighbours' counts and shares take in part of that weight.", "The remaining notes are on the crystal's structure and ground state.", "Its volume ends 10% smaller and its cell's c ends 7% shorter than in the measured structure from which it began. The calculation leaves out thermal and zero-point expansion."]}, "run_times": {"this_property": ["Our DFT code, r²SCAN+rVV10 single point with density of states (12 atoms, 150 k-points, 1,200-point k-mesh for the density of states): 14 s on 16 vCPUs (AMD EPYC)."]}}